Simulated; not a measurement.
{"formula": "Ti4MoGa3", "space_group": "I4/mmm", "property": "orbital make-up of the electronic states", "method": {"name": "r²SCAN, with Löwdin's projections of the states", "program": "our DFT code", "known_error": "In our tests on 61 crystals, our DFT code and VASP agreed within 0.05 eV on a centre and 1 point on a share nine times in ten, but another choice of orbitals often changes a share by 10 to 60% of itself, and typically moves a centre by 0.1 eV, or by 0.3 for an early metal's d and 0.7 for a metal's p."}, "notes": ["Our DFT code projects the states on free atoms' orbitals, made orthogonal by Löwdin's method, and our own script averages over energy, so counts and shares are approximate.", "A shell's centre is the mean energy of the middle 80% of its filled states, over all its element's atoms, and its marks are the means around their 10% and 90% points. Its count includes its share of the bonds, so a formally empty shell has one too.", "Energies are from the Fermi level, and states are counted down to −17 eV. A shell may have gaps between its marks, so its centre is a mean and needn't be a level. Weight in a distant band can pull a mark far out, and the centre too.", "Densities of states are of both spins, and are converged to about 5%, except beside narrow peaks and in dips. Those at the Fermi level are averaged over about 0.1 eV, so beside a steep edge they take in its tail.", "The rest of the states lies in shells that aren't named, such as most elements' outer s, or in no orbital, as between the atoms. Most metals' empty p shells aren't projected on, so their neighbours' counts and shares take in part of that weight."], "values": {"filled_shells": {"Ti 3d": {"electrons_per_atom": 2.9, "centre_eV": -1.98, "lower_mark_eV": -4.8, "upper_mark_eV": -0.5}, "Mo 4d": {"electrons_per_atom": 5.4, "centre_eV": -2.32, "lower_mark_eV": -4.1, "upper_mark_eV": -1.5}, "Ga 4s": {"electrons_per_atom": 1.1, "centre_eV": -7.38, "lower_mark_eV": -9.2, "upper_mark_eV": -4.3}, "Ga 4p": {"electrons_per_atom": 2.5, "centre_eV": -3.22, "lower_mark_eV": -6.5, "upper_mark_eV": -1.4}}, "states_at_the_fermi_level_per_eV_per_atom": 0.58, "mean_states_per_eV_per_atom_in_ranges_from_the_fermi_level": {"−1.5 to 0 eV": 0.5, "−0.3 to 0 eV": 0.33, "0 to 0.3 eV": 1.17, "0 to 1.5 eV": 1.22}, "shares_at_the_fermi_level_percent": {"Ti 3d": 85, "Ga 4p": 6, "Mo 4d": 4, "the rest": 4}, "states_at_the_fermi_level_per_eV_per_atom_of_its_element": {"Ti 3d": 1.0, "Mo 4d": 0.18, "Ga 4s": 0.006, "Ga 4p": 0.099}}, "structure": {"cell": {"a": 4.401, "c": 12.845}, "sites": [["Ti", "8g", 0, 0.5, 0.1228], ["Mo", "2a", 0, 0, 0], ["Ga", "2b", 0, 0, 0.5], ["Ga", "4e", 0, 0, 0.2426]], "relaxed_in": "r²SCAN", "starting_structure": "a calculated one from the Alexandria database"}, "ground_state": {"method": "r²SCAN", "program": "our DFT code", "energy_above_hull_meV_per_atom": 43, "magnetic_order": "none"}, "notes_on_the_results": {"notes": ["Within 1.5 eV of the Fermi level the density of states, per eV and atom and averaged over about 0.1 eV, is highest (1.50) at +1.20 eV. Within 1.5 eV of the Fermi level it is lowest (0.24) at −0.25 eV."]}, "run_times": {"this_property": ["Our DFT code, r²SCAN single point with density of states (8 atoms, 9×9×9 k-mesh, 16×16×16 k-mesh for the density of states): 18 s on 16 vCPUs (Intel Xeon)."]}}